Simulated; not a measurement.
{"material": "amorphous Ge₄₉Te₂₈Se₂₃", "family": "selector and phase-change alloys", "design": {"base": "Ge", "second": "Te", "second_percent": 28, "third": "Se", "third_percent": 23, "fourth": null, "fourth_percent": 0}, "nominal_atomic_percent": {"Ge": 49.0, "Se": 23.0, "Te": 28.0}, "method": "One cell of this glass, which learned potentials quenched from the melt and DFT then relaxed. One cell's values scatter about the glass's. The melts were cooled under a load, which was chosen to bring six trial glasses near their measured densities. So fast a quench leaves more disorder than a real glass has, and the composition may really crystallise or unmix. The cells were relaxed in r²SCAN+rVV10 at one k-point, without spin, first by VASP and then more tightly by our DFT code, which moved this cell's atoms by up to 0.08 Å. The density, the neighbours, the spectrum and HSE06's levels are our DFT code's, of the cells as it left them. The moduli, the formation energy and any dielectric constant are VASP's, of the cells as VASP had left them. A cell counts as relaxed if no force is over 0.15 eV/Å. A learned potential proposes how the ions follow a strain or a field, and directions in which it slides are pinned. That can leave one cell's modulus a fifth too high. The moduli are Voigt's averages, an upper bound. Neighbours are counted within 0.4 Å of the sum of their covalent radii but not across four-membered rings, and their means are over the atoms. The mean bond length averages each kind of bond's median. The formation energy is from the elements' crystals and molecules, whose runs had their own cutoff and k-meshes, with no correction. The electrons' responses are plain r²SCAN's. The spectrum is our DFT code's, of independent electrons on a 2×2×2 mesh, with the empty bands raised by HSE06's shift. Tauc's line is fitted where α is 100,000 to 400,000 per cm. The index is at 1550 nm, from that spectrum alone. The index leaves out the defects' absorption, below the Tauc gap or under 0.25 eV in r²SCAN. A nearly gapless cell's index can be a fifth from the others'. In plain r²SCAN this cell's gap is 0.25 eV at Γ, but 0.06 eV on the spectrum's mesh, so a gap at Γ overstates its band gap.", "check_against_measurements": {"summary": "Against measurements on chalcogenide films and glasses, this method's mean error, and its root-mean-square error in a change, were: density 3% low and 4% (32 cases, and 1 with no value); Young's modulus 14% low and 20% (32 cases); index 7% high and 11% (18 cases); dielectric constant κ 4% high and 24% (8 cases, and 2 with no value); Tauc gap 22% low and 29% (27 cases). Over amorphous materials of all sorts, they were 1% high and 2% for 50 bond lengths, and 1% high and 13% for 53 coordination numbers. Between like materials the Tauc gap did no better than predicting no change. There were too few cases to judge dielectric constant κ. No formation energy or thermal conductivity was compared. The check didn't have our DFT code's relaxation, spectra and levels, so the errors with those are untested.", "properties": {"density": {"bar": "met", "least_change_taken_as_resolved": "10%"}, "Young's modulus": {"bar": "missed, with an error in a change of 20%, against a bar of 13% and 44% for predicting no change", "least_change_taken_as_resolved": "22%"}, "refractive index": {"bar": "missed, with an error in a change of 11%, against a bar of 3.5% and 22% for predicting no change", "least_change_taken_as_resolved": "13%"}, "mean bond length": {"bar": "missed, with an error in a change of 2.7% among films, against a bar of 2% and 22% for predicting no change", "least_change_taken_as_resolved": "4%"}, "mean coordination number": {"bar": "missed, with an error in a change of 13% (15% among films), against a bar of 10% and 69% for predicting no change", "least_change_taken_as_resolved": "17%"}}, "failed": {"Tauc gap, between like materials": "an error in a change of 29%, against a bar of 9% and 24% for predicting no change"}}, "atoms_in_the_cell": {"Ge": 49, "Se": 23, "Te": 28}, "density_g_per_cm3": 5.176, "youngs_modulus_gpa": null, "mean_coordination": 3.0, "mean_bond_length_angstrom": 2.609, "formation_energy_ev_per_atom": -0.012, "refractive_index": 4.336, "bulk_modulus_gpa": null, "shear_modulus_gpa": null, "hse06_gap_between_levels_at_gamma_ev": 0.399, "failures": ["It gave no response to a field. As VASP had left it, its gap in r²SCAN is under 0.25 eV, which is too narrow for a finite field."], "structure_from_the_learned_potential": {"cubic_cell_side_angstrom": 14.242, "positions_angstrom": {"Ge": [[6.665, 12.129, 9.204], [0.287, 9.807, 10.868], [9.431, 7.064, 11.062], [6.925, 8.984, 6.065], [2.696, 8.531, 13.653], [10.044, 3.248, 8.857], [7.39, 6.592, 7.107], [1.955, 2.57, 5.195], [2.092, 2.141, 9.572], [3.797, 13.657, 10.817], [2.806, 10.136, 5.914], [11.812, 5.676, 1.105], [4.288, 14.052, 6.926], [11.544, 9.551, 2.584], [13.062, 13.405, 1.638], [13.118, 6.002, 9.023], [7.722, 7.335, 12.843], [13.529, 12.943, 9.826], [1.587, 6.084, 1.711], [4.821, 3.428, 2.167], [1.102, 2.302, 1.51], [6.88, 4.018, 3.808], [8.941, 0.514, 2.631], [7.315, 4.066, 10.353], [13.216, 2.573, 7.5], [0.257, 5.749, 7.001], [12.699, 10.79, 7.157], [0.221, 7.243, 10.699], [3.714, 6.318, 12.729], [7.195, 11.731, 4.683], [10.832, 7.948, 0.754], [11.044, 7.386, 8.687], [13.006, 0.176, 3.997], [6.447, 9.424, 12.037], [10.021, 11.416, 2.169], [10.048, 4.13, 1.899], [4.642, 9.413, 3.103], [12.125, 8.442, 6.63], [14.225, 6.336, 12.962], [4.12, 6.303, 5.285], [4.222, 9.232, 10.481], [7.512, 14.028, 10.734], [10.394, 10.42, 10.067], [1.527, 13.842, 13.567], [7.592, 11.341, 13.232], [6.78, 5.095, 13.658], [14.003, 9.934, 3.291], [10.376, 3.197, 5.061], [7.639, 10.922, 1.487]], "Se": [[2.73, 4.285, 3.239], [13.583, 5.505, 2.668], [0.083, 7.826, 5.883], [1.824, 4.883, 13.485], [13.058, 11.429, 11.772], [8.898, 5.396, 3.566], [2.464, 10.349, 11.964], [10.928, 11.991, 8.158], [11.037, 12.801, 0.534], [12.493, 4.74, 13.275], [11.336, 2.324, 2.883], [13.156, 3.677, 9.664], [13.308, 4.12, 5.696], [6.413, 8.001, 3.84], [0.503, 10.933, 8.653], [8.44, 7.861, 0.854], [4.442, 1.189, 9.129], [1.302, 0.011, 10.969], [4.424, 11.386, 4.43], [1.159, 0.706, 3.476], [7.68, 2.575, 8.603], [6.106, 4.769, 6.096], [13.684, 0.804, 14.207]], "Te": [[6.323, 6.3, 9.513], [11.065, 1.255, 7.033], [9.528, 12.432, 11.728], [14.002, 11.963, 5.164], [0.136, 8.556, 0.19], [5.489, 3.399, 12.08], [4.069, 11.581, 8.996], [8.17, 3.049, 0.465], [2.336, 8.416, 3.738], [3.331, 1.372, 0.244], [5.084, 5.94, 1.184], [7.982, 1.833, 4.82], [7.014, 13.393, 6.902], [11.274, 8.418, 12.47], [4.455, 1.655, 5.049], [4.627, 9.995, 0.544], [0.743, 11.599, 1.45], [9.986, 12.855, 4.344], [6.013, 13.402, 12.906], [2.641, 6.726, 10.107], [6.554, 13.249, 2.43], [9.852, 5.548, 7.202], [7.708, 9.71, 9.489], [4.517, 8.362, 7.174], [0.947, 0.878, 7.43], [9.666, 4.445, 11.506], [10.362, 8.562, 4.704], [2.633, 4.758, 7.144]]}}, "structure_relaxed_by_dft": {"cubic_cell_side_angstrom": 14.212, "positions_angstrom": {"Ge": [[6.821, 12.26, 9.19], [0.345, 9.691, 10.761], [9.401, 6.901, 11.129], [7.079, 9.123, 5.936], [2.73, 8.426, 13.64], [9.804, 3.05, 8.854], [7.559, 6.617, 6.966], [1.845, 2.597, 5.347], [2.069, 2.15, 9.556], [3.789, 13.559, 11.067], [2.757, 10.226, 5.861], [11.829, 5.58, 0.972], [4.144, 14.021, 6.936], [11.536, 9.343, 2.645], [13.042, 13.444, 1.766], [12.895, 5.989, 9.07], [7.561, 7.424, 12.711], [13.421, 12.885, 10.025], [1.589, 6.083, 1.666], [4.634, 3.366, 2.063], [1.103, 2.431, 1.657], [7.032, 4.065, 3.42], [8.987, 0.5, 2.641], [7.074, 4.025, 10.203], [13.056, 2.553, 7.541], [0.096, 5.673, 7.071], [12.66, 10.712, 7.209], [0.341, 7.121, 10.507], [3.821, 6.106, 12.735], [7.086, 11.741, 4.653], [10.77, 7.817, 0.724], [10.746, 7.337, 8.828], [12.92, 0.179, 4.147], [6.532, 9.608, 11.918], [10.078, 11.293, 2.222], [10.125, 3.977, 1.783], [4.402, 9.548, 2.965], [12.098, 8.331, 6.764], [0.071, 6.303, 12.809], [4.502, 6.635, 4.977], [4.376, 9.2, 10.496], [7.952, 14.086, 10.683], [10.427, 10.271, 9.97], [1.434, 13.882, 13.589], [7.752, 11.398, 13.242], [7.038, 4.901, 13.498], [13.97, 10.07, 3.234], [10.253, 3.188, 5.009], [7.673, 10.759, 1.529]], "Se": [[2.608, 4.256, 3.217], [13.542, 5.564, 2.606], [0.154, 7.801, 6.028], [1.83, 4.791, 13.453], [13.193, 11.239, 11.916], [9.181, 5.362, 3.497], [2.505, 10.205, 11.896], [10.87, 11.944, 8.139], [11.035, 12.797, 0.65], [12.514, 4.738, 13.08], [11.396, 2.258, 2.914], [12.997, 3.641, 9.711], [13.191, 4.069, 5.699], [6.274, 8.13, 3.714], [0.525, 11.025, 8.694], [8.365, 7.761, 0.794], [4.359, 1.034, 9.227], [1.231, 0.021, 11.051], [4.263, 11.514, 4.306], [1.116, 0.832, 3.65], [7.439, 2.601, 8.37], [6.19, 4.978, 5.804], [13.619, 0.883, 0.088]], "Te": [[6.392, 6.379, 9.388], [10.888, 1.207, 7.053], [9.76, 12.302, 11.683], [13.925, 11.929, 5.208], [0.099, 8.481, 0.068], [5.322, 3.392, 12.025], [4.229, 11.563, 9.166], [8.04, 2.727, 0.726], [2.085, 8.472, 3.735], [3.329, 1.393, 0.377], [5.066, 5.858, 0.98], [7.894, 1.85, 4.72], [6.922, 13.453, 6.79], [11.206, 8.406, 12.426], [4.386, 1.923, 5.412], [4.499, 10.175, 0.452], [0.807, 11.705, 1.463], [9.906, 12.735, 4.407], [6.486, 13.687, 12.933], [2.744, 6.549, 9.726], [6.635, 13.234, 2.351], [9.881, 5.335, 7.236], [7.77, 9.771, 9.373], [4.605, 8.518, 6.996], [0.833, 0.829, 7.464], [9.358, 4.231, 11.583], [10.288, 8.631, 4.837], [2.488, 4.648, 7.377]]}}, "structure_as_vasp_had_left_it": {"cubic_cell_side_angstrom": 14.227, "positions_angstrom": {"Ge": [[6.841, 12.28, 9.198], [0.356, 9.711, 10.77], [9.404, 6.899, 11.139], [7.093, 9.153, 5.938], [2.74, 8.43, 13.639], [9.797, 3.081, 8.874], [7.556, 6.64, 6.97], [1.827, 2.582, 5.375], [2.07, 2.174, 9.561], [3.783, 13.587, 11.103], [2.753, 10.247, 5.838], [11.848, 5.584, 0.959], [4.133, 14.03, 6.948], [11.548, 9.352, 2.645], [13.044, 13.457, 1.775], [12.917, 5.999, 9.079], [7.562, 7.429, 12.723], [13.432, 12.904, 10.021], [1.594, 6.086, 1.658], [4.612, 3.358, 2.087], [1.096, 2.432, 1.678], [7.062, 4.034, 3.354], [9.021, 0.492, 2.661], [7.053, 4.043, 10.217], [13.056, 2.547, 7.57], [0.111, 5.667, 7.084], [12.7, 10.709, 7.214], [0.358, 7.139, 10.512], [3.843, 6.086, 12.728], [7.081, 11.758, 4.65], [10.776, 7.821, 0.728], [10.769, 7.355, 8.849], [12.922, 0.157, 4.167], [6.55, 9.619, 11.926], [10.076, 11.298, 2.232], [10.157, 3.972, 1.784], [4.416, 9.565, 2.951], [12.147, 8.325, 6.773], [0.082, 6.303, 12.809], [4.512, 6.646, 4.983], [4.376, 9.214, 10.517], [7.992, 14.114, 10.67], [10.457, 10.278, 9.993], [1.408, 13.905, 13.604], [7.762, 11.422, 13.241], [7.04, 4.9, 13.519], [13.985, 10.078, 3.213], [10.249, 3.203, 5.03], [7.666, 10.775, 1.516]], "Se": [[2.589, 4.254, 3.234], [13.562, 5.545, 2.593], [0.182, 7.788, 6.017], [1.837, 4.784, 13.456], [13.191, 11.247, 11.911], [9.212, 5.354, 3.504], [2.506, 10.239, 11.921], [10.903, 11.939, 8.142], [11.025, 12.818, 0.666], [12.528, 4.745, 13.074], [11.415, 2.264, 2.937], [13.009, 3.647, 9.734], [13.203, 4.058, 5.72], [6.283, 8.152, 3.715], [0.546, 11.038, 8.697], [8.368, 7.759, 0.799], [4.354, 1.035, 9.243], [1.206, 0.042, 11.073], [4.26, 11.54, 4.278], [1.108, 0.821, 3.664], [7.433, 2.621, 8.383], [6.21, 5.002, 5.792], [13.609, 0.896, 0.104]], "Te": [[6.388, 6.405, 9.408], [10.876, 1.206, 7.113], [9.787, 12.326, 11.698], [13.954, 11.929, 5.203], [0.1, 8.475, 0.066], [5.302, 3.393, 12.042], [4.243, 11.591, 9.197], [8.049, 2.722, 0.751], [2.098, 8.483, 3.704], [3.329, 1.391, 0.388], [5.056, 5.852, 0.993], [7.89, 1.848, 4.727], [6.92, 13.471, 6.793], [11.212, 8.417, 12.444], [4.382, 1.942, 5.453], [4.526, 10.181, 0.436], [0.791, 11.72, 1.433], [9.917, 12.725, 4.432], [6.495, 13.716, 12.907], [2.768, 6.557, 9.741], [6.651, 13.258, 2.338], [9.888, 5.362, 7.244], [7.791, 9.788, 9.374], [4.612, 8.559, 6.996], [0.822, 0.82, 7.483], [9.337, 4.219, 11.618], [10.33, 8.611, 4.846], [2.506, 4.635, 7.391]]}}, "notes_on_the_results": {"why_null": "Values of youngs_modulus_gpa, bulk_modulus_gpa and shear_modulus_gpa that aren't known to be sound are left out."}, "run_times": ["melt and quench on a learned NEP in LAMMPS, and an anneal on PET-MAD-S 1.6, 6 runs (100 atoms): 1,043 to 1,456 s each on 4 vCPUs (AMD EPYC).", "r²SCAN+rVV10 relaxation in our DFT code, 6 runs (100 atoms): 49 to 279 s each on 8 vCPUs (AMD EPYC, Intel Xeon).", "r²SCAN optical spectrum and HSE06 levels in our DFT code, 6 runs (100 atoms): 102 to 342 s each on 16 vCPUs (AMD EPYC, Intel Xeon)."]}